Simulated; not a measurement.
{"formula": "V4OF11", "space_group": "P1", "property": "electric field gradients and quadrupole couplings", "method": {"name": "r²SCAN+U (U = 1 eV on V)", "program": "dft", "known_error": "In our tests on 74 crystals, none a known magnet or with a U, 83 quadrupole couplings lay typically 10% from the measured ones, but small ones can be far off, and in four salts with nearly degenerate d orbitals Fe's Mössbauer splittings were mostly 1.6 to 3 times too large."}, "notes": ["The gradients are for atoms at rest. Vzz is the tensor's principal value of largest size. A coupling is the size of eQVzz/h, for the isotope's tabulated quadrupole moment Q (Stone, IAEA, INDC(NDS)-0833, 2021). A site's number counts its element's sites in the structure's order.", "The gradients are those of the magnetic state, whose order, uneven filling of the orbitals or slight distortion can give a site a gradient or an asymmetry that the structure's symmetry forbids. Where it makes a site's atoms differ, the largest is given. An NQR line leaves out the hyperfine field of that order, which would split it.", "The remaining notes are on the crystal's structure and ground state.", "In our tests on five chlorides and bromides, the gap in r²SCAN with a U was up to 1.5 eV too narrow. We have tested no fluoride, whose gap may be several eV too narrow.", "r²SCAN+U can choose the wrong magnetic order, or give one to a crystal that really has none."], "caution": "Some of these results are doubtful; see the notes after them.", "values": {"sites": {"V1": {"Vzz_1e21_V_per_m2": -10.9, "asymmetry": 0.06, "Vzz_axis": "along its bonds to F and O", "isotope": "51V", "quadrupole_coupling_size_MHz": 13.7, "highest_NQR_line_MHz": 2.93}, "V2": {"Vzz_1e21_V_per_m2": -10.7, "asymmetry": 0.1, "Vzz_axis": "along its bonds to F and O", "isotope": "51V", "quadrupole_coupling_size_MHz": 13.4, "highest_NQR_line_MHz": 2.87}, "V3": {"Vzz_1e21_V_per_m2": -9.04, "asymmetry": 0.11, "Vzz_axis": "at 75° to its shortest bond (to F)", "isotope": "51V", "quadrupole_coupling_size_MHz": 11.4, "highest_NQR_line_MHz": 2.43}, "V4": {"Vzz_1e21_V_per_m2": 0.81, "asymmetry": 0.53, "Vzz_axis": "at 39° to its shortest bond (to O)", "isotope": "51V", "quadrupole_coupling_size_MHz": 1.02, "highest_NQR_line_MHz": 0.212}, "V5": {"Vzz_1e21_V_per_m2": -8.72, "asymmetry": 0.36, "Vzz_axis": "at 82° to its shortest bond (to F)", "isotope": "51V", "quadrupole_coupling_size_MHz": 11.0, "highest_NQR_line_MHz": 2.32}, "V6": {"Vzz_1e21_V_per_m2": -8.77, "asymmetry": 0.34, "Vzz_axis": "at 79° to its shortest bond (to F)", "isotope": "51V", "quadrupole_coupling_size_MHz": 11.0, "highest_NQR_line_MHz": 2.33}, "V7": {"Vzz_1e21_V_per_m2": 0.79, "asymmetry": 0.69, "Vzz_axis": "at 35° to its shortest bond (to O)", "isotope": "51V", "quadrupole_coupling_size_MHz": 0.988, "highest_NQR_line_MHz": 0.201}, "V8": {"Vzz_1e21_V_per_m2": -9.06, "asymmetry": 0.08, "Vzz_axis": "at 76° to its shortest bond (to F)", "isotope": "51V", "quadrupole_coupling_size_MHz": 11.4, "highest_NQR_line_MHz": 2.44}, "O1": {"Vzz_1e21_V_per_m2": 0.4, "asymmetry": 0.94, "isotope": "17O", "quadrupole_coupling_size_MHz": 0.249, "highest_NQR_line_MHz": 0.066}, "O2": {"Vzz_1e21_V_per_m2": 0.37, "asymmetry": 0.88, "isotope": "17O", "quadrupole_coupling_size_MHz": 0.229, "highest_NQR_line_MHz": 0.062}, "F1": {"Vzz_1e21_V_per_m2": 9.99, "asymmetry": 0.33}, "F2": {"Vzz_1e21_V_per_m2": 9.9, "asymmetry": 0.23}, "F3": {"Vzz_1e21_V_per_m2": 11.4, "asymmetry": 0.3}, "F4": {"Vzz_1e21_V_per_m2": 10.3, "asymmetry": 0.23}, "F5": {"Vzz_1e21_V_per_m2": 9.84, "asymmetry": 0.24}, "F6": {"Vzz_1e21_V_per_m2": 11.3, "asymmetry": 0.33}, "F7": {"Vzz_1e21_V_per_m2": 10.1, "asymmetry": 0.23}, "F8": {"Vzz_1e21_V_per_m2": 9.76, "asymmetry": 0.21}, "F9": {"Vzz_1e21_V_per_m2": 10.3, "asymmetry": 0.24}, "F10": {"Vzz_1e21_V_per_m2": 9.68, "asymmetry": 0.08}, "F11": {"Vzz_1e21_V_per_m2": 9.82, "asymmetry": 0.17}, "F12": {"Vzz_1e21_V_per_m2": 11.1, "asymmetry": 0.25}, "F13": {"Vzz_1e21_V_per_m2": 10.2, "asymmetry": 0.26}, "F14": {"Vzz_1e21_V_per_m2": 9.63, "asymmetry": 0.18}, "F15": {"Vzz_1e21_V_per_m2": 9.57, "asymmetry": 0.2}, "F16": {"Vzz_1e21_V_per_m2": 9.81, "asymmetry": 0.17}, "F17": {"Vzz_1e21_V_per_m2": 10.4, "asymmetry": 0.27}, "F18": {"Vzz_1e21_V_per_m2": 10.2, "asymmetry": 0.25}, "F19": {"Vzz_1e21_V_per_m2": 10.6, "asymmetry": 0.07}, "F20": {"Vzz_1e21_V_per_m2": 9.92, "asymmetry": 0.16}, "F21": {"Vzz_1e21_V_per_m2": 10.0, "asymmetry": 0.34}, "F22": {"Vzz_1e21_V_per_m2": 11.7, "asymmetry": 0.25}}}, "structure": {"cell": {"a": 5.093, "b": 5.317, "c": 17.023, "alpha": 83.61, "beta": 81.5, "gamma": 61.84}, "sites": [["V", "1a", 0, 0, 0], ["V", "1a", 0.1046, 0.1292, 0.6315], ["V", "1a", 0.2394, 0.2546, 0.2497], ["V", "1a", 0.3666, 0.4115, 0.8817], ["V", "1a", 0.4842, 0.5057, 0.5026], ["V", "1a", 0.6173, 0.6298, 0.1255], ["V", "1a", 0.7534, 0.7805, 0.7531], ["V", "1a", 0.8605, 0.8799, 0.3758], ["O", "1a", 0.2778, 0.6797, 0.9371], ["O", "1a", 0.935, 0.9595, 0.7164], ["F", "1a", 0.0331, 0.0358, 0.2829], ["F", "1a", 0.0258, 0.4073, 0.1588], ["F", "1a", 0.0251, 0.4428, 0.6916], ["F", "1a", 0.1932, 0.8202, 0.5653], ["F", "1a", 0.2088, 0.8546, 0.0914], ["F", "1a", 0.2113, 0.2144, 0.9661], ["F", "1a", 0.25, 0.6742, 0.4101], ["F", "1a", 0.2697, 0.2946, 0.5378], ["F", "1a", 0.4479, 0.071, 0.8197], ["F", "1a", 0.4658, 0.1015, 0.3407], ["F", "1a", 0.4593, 0.4686, 0.2153], ["F", "1a", 0.4937, 0.9165, 0.667], ["F", "1a", 0.531, 0.5453, 0.788], ["F", "1a", 0.554, 0.9331, 0.1881], ["F", "1a", 0.6856, 0.3278, 0.0619], ["F", "1a", 0.6985, 0.7189, 0.4691], ["F", "1a", 0.7205, 0.3384, 0.5942], ["F", "1a", 0.7695, 0.7986, 0.0363], ["F", "1a", 0.7678, 0.1623, 0.9108], ["F", "1a", 0.7772, 0.1967, 0.4382], ["F", "1a", 0.9305, 0.5706, 0.315], ["F", "1a", 0.9744, 0.5824, 0.8424]], "relaxed_in": "r²SCAN+U (U = 1 eV on V)", "starting_structure": "a calculated one from the Materials Project"}, "ground_state": {"method": "r²SCAN+U", "program": "dft", "energy_above_hull_meV_per_atom": 0, "magnetic_order": "ferromagnetic", "kind_of_order_is_decided_in_this_method": false}, "notes_on_the_results": {"notes": ["By Löwdin's projections, V1's d orbitals hold 3.06 electrons, and dxy + dx²−y² − (dxz + dyz)/2 − dz² is −0.74, with z along the axis of Vzz; V2's d orbitals hold 3.06 electrons, and dxy + dx²−y² − (dxz + dyz)/2 − dz² is −0.74, with z along the axis of Vzz; V8's d orbitals hold 3.05 electrons, and dxy + dx²−y² − (dxz + dyz)/2 − dz² is −0.70, with z along the axis of Vzz. These counts move charge from anions to cations, so they compare only between sites with like neighbours, and to about 0.03 electron. A positive imbalance makes Vzz more positive, but uneven p orbitals, which aren't counted, often outweigh it.", "Where the asymmetry is near 1, Vzz's sign and axis say little.", "The remaining notes are on the crystal's structure and ground state.", "The magnetic order is undecided, since the lowest states are too close to rank with confidence.", "The electrons with a U may settle in several states, and this is the lowest that a search found in this cell."]}, "run_times": {"this_property": ["r²SCAN+U single point with electric field gradients (32 atoms, 112 k-points, spin-polarised): 8.6 min on 16 vCPUs (Intel Xeon).", "r²SCAN+U single point (32 atoms, 112 k-points, spin-polarised): 5.4 min on 16 vCPUs (Intel Xeon).", "Together these used 3.8 vCPU-hours."]}}